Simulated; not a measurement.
{"formula": "Ag4Sn3Te8", "space_group": "R-3m", "property": "Mössbauer parameters", "of": {"nucleus": "119Sn"}, "method": {"name": "r²SCAN+rVV10", "program": "dft", "known_error": "In our tests its isomer shifts missed 27 measured ones by 0.12 mm/s on average, and its splittings were typically a quarter off, and too large for tin(II)."}, "notes": ["The parameters are for atoms at rest. Velocities are for the γ ray of 23.87 keV. The splitting has the sign of eQVzz, for the excited level's tabulated quadrupole moment Q of −132 mb (Stone, IAEA, INDC(NDS)-0833, 2021).", "The isomer shift is against CaSnO₃ or SnO₂, from the density at the nucleus by a straight line that is fitted to the measured shifts of 27 sites. How well it ranks similar crystals hasn't been tested.", "Spin–orbit coupling is left out, which can move the gradients at and beside Sn and Te. In our tests it moved some heavy elements' by next to nothing, and Bi's in Bi₂Se₃ by over half."], "structure": {"cell": {"a": 8.502, "c": 21.431}, "sites": [["Ag", "3a", 0, 0, 0], ["Ag", "3b", 0, 0, 0.5], ["Ag", "6c", 0, 0, 0.3721], ["Sn", "9d", 0.5, 0, 0.5], ["Te", "6c", 0, 0, 0.246], ["Te", "18h", 0.1571, 0.8429, 0.085]], "relaxed_in": "r²SCAN+rVV10", "starting_structure": "a calculated one from the Alexandria database"}, "values": {"sites": {"Sn": {"isomer_shift_mm_per_s": 2.06, "quadrupole_splitting_mm_per_s": -0.24, "Vzz_1e21_V_per_m2": 2.77, "asymmetry": 0.46, "Vzz_axis": "towards a neighbouring Te"}}}, "ground_state": {"method": "r²SCAN+rVV10", "program": "dft", "energy_above_hull_meV_per_atom": 72, "magnetic_order": "none"}, "notes_on_the_results": {"notes": ["By Löwdin's projections, Sn's valence shell holds 1.49 s and 2.23 p electrons, of which the p orbital along the axis of Vzz holds 0.73 electrons, and the two across it 0.75 each on average. These counts move charge from anions to cations, so they compare only between sites with like neighbours, and to about 0.03 electron. In our tests an imbalance of under 0.2 electron followed the gradient poorly. In a few test crystals an s electron was worth about +3.6 mm/s of shift, and a p electron −0.4."]}, "run_times": {"this_property": ["r²SCAN+rVV10 single point with electric field gradients, 2 runs (15 atoms): 29 s (6×6×6 k-mesh) and 33 s (432 k-points) on 16 vCPUs (Intel Xeon).", "r²SCAN+rVV10 single point (15 atoms, 6×6×6 k-mesh): 43 s on 16 vCPUs (Intel Xeon).", "Together these used 28 vCPU-minutes."]}}